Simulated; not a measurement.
{"step": "Ir(CH2CHCH2)3* + O* → Ir(CH2CHCH2)2(CH2CHCH)* + OH*", "face": "Ir(211)", "about": "Part of a network of reactions for the thermal atomic layer deposition of Ir on itself. The slab was cut from the crystal at rev-vdW-DF2's lattice (a = 3.859 Å), and is 8.5 Å thick, with its lowest 50% of atoms held. It has (111) terraces three atoms wide, between (100) steps. In rev-vdW-DF2's tests of this slab with Cl, CO and an adatom, a finer k-mesh than the energies' moved an energy of adsorption by up to 0.008 eV (0.4%), a wider cell (where the site was the same) by 0.009 eV (0.5%), and more held layers by 0.02 eV (1.2%), where the percentages are of those energies' mean size.", "method": "Plane-wave PAW DFT in our DFT code. rev-vdW-DF2 made the structures and vibrations, from starts that learned potentials proposed, and r²SCAN+rVV10, optB88-vdW and RPBE are single points on those structures. optB88-vdW is close kin to rev-vdW-DF2, so their agreement shows little, and RPBE has no dispersion, so it binds large fragments too weakly. A star marks what is adsorbed. Each fragment is alone in its cell on a clean face, where a film that grows is crowded and rough. Energies are electronic, with no zero-point energy unless they say so. The slab is Ir120, with its lowest 60 atoms held, in a cell of 1.82 nm² by 25 Å, with a dipole correction. Its k-mesh is 2×2 shifted for structures and 2×2 shifted for energies, which are extrapolated from a Gaussian smearing of 0.2 eV. Each energy had a search for lower electronic states. rev-vdW-DF2's also tested for a magnet, and the other methods have spin only where it found one. Wavenumbers are with the slab held still, so by the reduced mass the stretch of a bond to one of its atoms is too low, by up to about half where that atom is much the lighter. Reactants and products are each at their lowest found, and apart, from runs that aren't among those timed here. For a metal complex that any cycle doses, a whole silane, H2, O2, O3 and N2O, that is only among the forms in which it lands from the gas. Atoms count as bonded within 1.22 times the sum of their covalent radii plus 0.1 Å, and hollows of different stacking aren't told apart.", "search": "The learned potential PET-MAD began 18 scans and 40 guesses with the bonds half made, and refined the lowest, which it also tried at 24 other places. Another learned potential climbed from 32 copies of the lowest tops. DFT tried 2 of the lowest paths, and a lower one may exist. Moves between sites and conformers are taken to be faster than the step. One calculator jumped between all these structures, which is the likely cause of any warning on its trajectory's energy.", "known_errors": ["Against 15 barriers of small molecules on Ru, Rh, Ir and NiAl, derived from measurements (three are those of functionals that match molecular beams, one of them RPBE), the mean absolute error was 0.41 eV (46% of the mean size) in rev-vdW-DF2, 0.50 (55%) in r²SCAN+rVV10, 0.35 (39%) in optB88-vdW and 0.16 (18%) in RPBE. On average rev-vdW-DF2 put the 7 from the gas 0.56 eV (77%) too low, the 5 splittings on the surface 0.29 eV (31%) too low and the 3 recombinations 0.28 eV (22%) too high. In rev-vdW-DF2, 29 differences between them of over 0.2 eV (0.87 on average) were 58% off, and 86% had the right sign. So rev-vdW-DF2 missed our pass mark (0.2 eV and 25%, with differences under 50% off and 85% right in sign). RPBE met it. Trends between faces are barely tested. No measured case had a halogen, a precursor or a large ligand, or was on Mo or a silicide.", "In all 26 whole reactions that were checked against tabulated enthalpies (of metal halides, carbonyls and RuO₄), all four methods put the way from the gaseous precursor to the film too far uphill, by a mean 1.6 to 1.9 eV a molecule (47% to 57% of the mean size). Their spread doesn't show this error, and how it's shared among the steps is unknown.", "A random 162 steps were searched again on PET-MAD alone, about three times as hard and from another seed. In rev-vdW-DF2 its top was over 0.1 eV lower (about 14% of a typical barrier) in 24, and that much higher in 11. Only 10 of the lower ones were converged saddles that lead to the products, and those were at most 0.5 eV lower.", "As a test of the program alone, VASP made r²SCAN+rVV10 single points on the same structures for 1099 steps of smaller fragments without spin. Its barriers differed from our DFT code's by a mean 0.004 eV (0.6% of their mean size), and by at most 0.03."], "outcome": "The top is a saddle that was converged on DFT's forces, with a negative curvature along its mode. DFT relaxations from its two sides gave the structures before and after it. Those could stop at 0.05 eV/Å, so either may be a shelf and no true minimum.", "top_above_the_reactants_eV": {"rev-vdW-DF2": 1.91, "r²SCAN+rVV10": 2.13, "optB88-vdW": 1.89, "RPBE": 2.28, "range": "0.39 eV, 19% of their mean size (0.24 eV without RPBE)"}, "reaction_energy_eV": {"rev-vdW-DF2": -0.52, "r²SCAN+rVV10": -0.5, "optB88-vdW": -0.49, "RPBE": -0.36, "range": "0.16 eV, 34% of their mean size (0.03 eV without RPBE)", "signs": "agree"}, "rates": {"about": "By transition-state theory, at kT/h over the highest in free energy of the top and the two sides, with no tunnelling, diffusion or count of equivalent paths. Where two fragments meet, a constant is per site, and is to be multiplied by both coverages. The adsorbate's atoms vibrate harmonically on a rigid slab, with imaginary modes and those under 50 cm⁻¹ raised to that, which understates the entropy of what is loosely bound.", "°C": [200, 300, 400], "forward": {"rev-vdW-DF2_zero_point_change_to_the_top_eV": -0.08, "rev-vdW-DF2_prefactor_over_the_top_at_300_°C_per_s": "1.5e+12", "log10_rate_constant_per_s": {"rev-vdW-DF2": [-7.4, -3.9, -1.5], "r²SCAN+rVV10": [-9.7, -5.9, -3.2], "optB88-vdW": [-7.1, -3.7, -1.4], "RPBE": [-11.3, -7.2, -4.3], "range": [4.2, 3.5, 2.9], "range_without_RPBE": [2.6, 2.2, 1.8]}}, "backward": {"rev-vdW-DF2_zero_point_change_to_the_top_eV": -0.05, "rev-vdW-DF2_prefactor_over_the_top_at_300_°C_per_s": "1.3e+12", "log10_rate_constant_per_s": {"rev-vdW-DF2": [-13.2, -8.8, -5.7], "r²SCAN+rVV10": [-15.3, -10.6, -7.2], "optB88-vdW": [-12.7, -8.4, -5.3], "RPBE": [-15.4, -10.6, -7.3], "range": [2.7, 2.2, 2.0], "range_without_RPBE": [2.6, 2.2, 1.9]}}}, "in_rev-vdW-DF2": {"apart": {"Ir(CH2CHCH2)3*": "Ir to 5 Ir; C to 1 Ir (×4); C to 2 Ir; H to 1 Ir", "O*": "O to 2 Ir", "Ir(CH2CHCH2)2(CH2CHCH)*": "Ir to 5 Ir; C to 1 Ir (×7)", "OH*": "O to 2 Ir"}, "along_the_path": {"before": {"eV_against_the_top_on_the_structures_mesh": -1.07, "parting_C2–H3_Å": 1.1, "forming_H3–O26_Å": 2.36, "bonded": "Ir to 5 Ir; C to 1 Ir (×5); O to 2 Ir"}, "top": {"eV_against_the_top_on_the_structures_mesh": 0.0, "parting_C2–H3_Å": 1.43, "forming_H3–O26_Å": 1.23, "bonded": "Ir to 5 Ir; C to 1 Ir (×5); O to 2 Ir"}, "after": {"eV_against_the_top_on_the_structures_mesh": -0.67, "parting_C2–H3_Å": 2.94, "forming_H3–O26_Å": 0.98, "bonded": "Ir to 5 Ir; C to 1 Ir (×5); O to 2 Ir"}}, "at_the_top": {"bonds_to_the_slab_Å": {"Ir1–Ir(s)": [2.69, 2.69, 2.74, 2.75, 2.79], "C2–Ir(s)": [2.04], "C10–Ir(s)": [2.11], "C15–Ir(s)": [2.12], "C18–Ir(s)": [2.22], "C21–Ir(s)": [2.2], "O26–Ir(s)": [2.04, 2.04]}, "own_bonds_Å": {"Ir1–C5": 2.35, "C2–C5": 1.45, "Ir1–C7": 2.15, "C5–C7": 1.43, "Ir1–C13": 2.26, "C10–C13": 1.49, "C13–C15": 1.49, "C18–C21": 1.43, "Ir1–C23": 2.17, "C21–C23": 1.48, "H3–O26": 1.23}, "bader_charge_e": -0.79, "bader_charges_e": {"Ir1": 0.29, "C2": -0.26, "C5": -0.06, "C7": -0.09, "C10": -0.12, "C13": -0.07, "C15": -0.12, "C18": -0.13, "C21": -0.05, "C23": -0.08, "O26": -0.84}, "work_function_eV": {"clean": 5.53, "with_it": 4.86}, "d_band_centre_of_the_bonded_atoms_when_clean_eV": -2.11, "largest_move_of_a_slab_atom_Å": 0.25, "wavenumbers_cm-1": "1574i 90 104 109 133 141 162 190 204 219 231 254 260 287 291 320 348 411 415 439 449 461 487 492 521 566 571 577 681 725 749 752 773 805 869 880 890 929 941 951 953 976 1002 1005 1024 1046 1049 1071 1088 1139 1149 1187 1188 1219 1226 1264 1266 1330 1362 1386 1397 1411 1423 1440 2893 2905 2920 2931 2942 2942 2961 2998 2999 3004 3012 3025 3040 3082", "structure_Å": "Ir1 0.00 0.00 0.93; C2 1.03 3.10 1.33; H3 2.40 3.30 1.67; H4 0.52 4.04 1.58; C5 0.49 1.99 2.08; H6 -0.40 2.24 2.68; C7 1.21 0.84 2.51; H8 2.27 0.80 2.27; H9 0.94 0.41 3.48; C10 -2.61 0.79 2.18; H11 -2.39 1.76 2.65; H12 -3.66 0.52 2.39; C13 -1.63 -0.29 2.48; H14 -1.07 -0.19 3.42; C15 -2.18 -1.65 2.19; H16 -1.64 -2.47 2.69; H17 -3.26 -1.74 2.38; C18 2.86 -3.22 1.52; H19 2.23 -4.11 1.59; H20 3.87 -3.35 1.95; C21 2.27 -1.93 1.64; H22 2.93 -1.15 2.04; C23 0.82 -1.76 1.90; H24 0.65 -1.65 2.98; H25 0.27 -2.64 1.54; O26 3.60 3.53 1.56; Ir(s) -0.21 1.36 -1.38; Ir(s) 0.34 -1.34 -1.37; Ir(s) 2.24 0.44 -0.67; Ir(s) -2.43 0.94 0.08; Ir(s) -1.91 -1.79 0.09; Ir(s) 1.63 3.12 -0.63; Ir(s) 2.80 -2.25 -0.48; Ir(s) 4.09 2.24 0.06; Ir(s) 3.56 4.91 0.06"}}, "notes": ["Whatever has over nine atoms other than H is in a wider cell than the rest. Each energy is taken against its own cell's clean slab."], "run_times": ["a search for a fragment's poses with the learned potential PET-MAD (145 atoms): 1,991 s on 16 vCPUs (Intel Xeon).", "a search for a step's saddles with the learned potential PET-MAD (146 atoms): 3,135 s on 16 vCPUs (Intel Xeon).", "rev-vdW-DF2 search for a saddle and its ends in our DFT code, with the learned potential PET-MAD choosing the steps, 2 runs (146 atoms): 1,472 to 5,115 s each on 16 vCPUs (AMD EPYC, Intel Xeon).", "rev-vdW-DF2 relaxation of a slab in our DFT code (120 atoms): 117 s on 16 vCPUs (AMD EPYC).", "rev-vdW-DF2 single point on a slab in our DFT code, with a search for lower electronic states, 3 runs (120 to 146 atoms): 74 to 692 s each on 16 vCPUs (AMD EPYC).", "r²SCAN+rVV10 single point on a slab in our DFT code, with a search for lower electronic states, 2 runs (120 to 146 atoms): 294 to 563 s each on 16 vCPUs (AMD EPYC, Intel Xeon).", "optB88-vdW single point on a slab in our DFT code, with a search for lower electronic states, 2 runs (120 to 146 atoms): 106 to 125 s each on 16 vCPUs (AMD EPYC, Intel Xeon).", "RPBE single point on a slab in our DFT code, with a search for lower electronic states, 2 runs (120 to 146 atoms): 81 to 189 s each on 16 vCPUs (AMD EPYC, Intel Xeon).", "searches for saddles and their ends with a learned potential, and not DFT (146 atoms): 31 s on one shared H100.", "rev-vdW-DF2 force constants of an adsorbate by finite differences in our DFT code, 5 runs (146 atoms): 1,123 to 5,125 s each on 16 vCPUs (AMD EPYC, Intel Xeon)."]}